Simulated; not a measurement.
{"series": "Ni adatoms on Ru(0001), with a pseudomorphic cap beneath them", "what_changes": "the cap", "about": "These values are gathered from the members' own records, and the series may have further members that aren't given here. A pair of members is compared in the methods that have both. The methods disagree on it if two put it in opposite orders, each by more than any stated margin, and it's otherwise too close to tell if one is within that margin. Signs are counted likewise. A percentage is null where the mean size is within the margin. Agreement between methods doesn't show that they're right.", "quantities": [{"quantity": "barrier for hopping, in the easiest direction, in eV", "methods_and_checks": [{"for": ["none"], "about": "Plane-wave PAW in the DFT code. Sites and paths were searched on a learned potential that was corrected to each member's first method, and were converged in every semilocal one, while any hybrid's values are single points. A barrier for hopping is the highest saddle on the lowest route that was found from the adatom's lowest site to a copy of it, less that site's energy. On flat faces, mostly of metals, r²SCAN+rVV10's barriers have a median error of 26% against 87 measurements, which misses our mark of 20%."}, {"for": ["1 Ni layer", "2 Ni layers"], "about": "Plane-wave PAW in the DFT code. Sites and paths were searched on a learned potential that was corrected to each member's first method, and were converged in every semilocal one, while any hybrid's values are single points. A barrier for hopping is the highest saddle on the lowest route that was found from the adatom's lowest site to a copy of it, less that site's energy. On flat faces, mostly of metals, r²SCAN+rVV10's barriers have a median error of 26% against 87 measurements, which misses our mark of 20%. No strained, capped, alloyed or partly covered metal was among them."}], "members": [{"member": "none", "r²SCAN+rVV10": 0.257, "PBEsol": 0.272, "RPBE": 0.233}, {"member": "1 Ni layer", "note": "Its own record lists a doubt.", "PBEsol": 0.345, "r²SCAN+rVV10": 0.312, "RPBE": 0.106}, {"member": "2 Ni layers", "note": "Its own record lists a doubt.", "PBEsol": 0.293, "r²SCAN+rVV10": 0.214, "RPBE": 0.354}], "agreement": {"margin": 0.02, "all methods": {"on_each_member's_sign": {"agree": 3, "disagree": 0}, "on_each_pair's_order": {"agree": 0, "disagree": 3}}, "PBEsol against r²SCAN+rVV10": {"on_each_member's_sign": {"agree": 3, "disagree": 0}, "on_each_pair's_order": {"agree": 2, "disagree": 1}, "mean_difference": 0.0423, "mean_absolute_difference_as_percent_of_the_mean_size": 16.2, "mean_absolute_difference_in_changes_between_members_as_percent_of_their_mean_size": 65.3}, "RPBE against r²SCAN+rVV10": {"on_each_member's_sign": {"agree": 3, "disagree": 0}, "on_each_pair's_order": {"agree": 0, "disagree": 3}, "mean_difference": -0.03, "mean_absolute_difference_as_percent_of_the_mean_size": 47.3, "mean_absolute_difference_in_changes_between_members_as_percent_of_their_mean_size": 353.1}}}, {"quantity": "adsorption energy, in eV", "methods_and_checks": ["Plane-wave PAW in the DFT code. Sites and paths were searched on a learned potential that was corrected to each member's first method, and were converged in every semilocal one, while any hybrid's values are single points. An adsorption energy is from the clean slab and the free atom, and is negative where the atom binds. Against 26 measured adsorption energies of metal atoms, nearly all on metals, r²SCAN+rVV10's median error is 26% (0.53 eV; always guessing the measured median gives 15%), and it binds too strongly in 21. That misses our mark of 10%."], "members": [{"member": "none", "r²SCAN+rVV10": -4.045, "PBEsol": -4.734, "RPBE": -3.601}, {"member": "1 Ni layer", "note": "Its own record lists a doubt.", "PBEsol": -4.404, "r²SCAN+rVV10": -3.821, "RPBE": -3.093}, {"member": "2 Ni layers", "note": "Its own record lists a doubt.", "PBEsol": -4.976, "r²SCAN+rVV10": -4.119, "RPBE": -3.554}], "agreement": {"margin": 0.02, "all methods": {"on_each_member's_sign": {"agree": 3, "disagree": 0}, "on_each_pair's_order": {"agree": 2, "disagree": 1}}, "PBEsol against r²SCAN+rVV10": {"on_each_member's_sign": {"agree": 3, "disagree": 0}, "on_each_pair's_order": {"agree": 3, "disagree": 0}, "mean_difference": -0.71, "mean_absolute_difference_as_percent_of_the_mean_size": 17.8, "mean_absolute_difference_in_changes_between_members_as_percent_of_their_mean_size": 91.9}, "RPBE against r²SCAN+rVV10": {"on_each_member's_sign": {"agree": 3, "disagree": 0}, "on_each_pair's_order": {"agree": 2, "disagree": 1}, "mean_difference": 0.579, "mean_absolute_difference_as_percent_of_the_mean_size": 14.5, "mean_absolute_difference_in_changes_between_members_as_percent_of_their_mean_size": 95.3}}}, {"quantity": "barrier for exchange with a surface atom, in eV", "methods_and_checks": ["Plane-wave PAW in the DFT code. Sites and paths were searched on a learned potential that was corrected to each member's first method, and were converged in every semilocal one, while any hybrid's values are single points. In an exchange the adatom takes a surface atom's place, and that atom becomes the adatom. On flat faces, mostly of metals, r²SCAN+rVV10's barriers have a median error of 26% against 87 measurements, which misses our mark of 20%. No strained, capped, alloyed or partly covered metal was among them."], "members": [{"member": "1 Ni layer", "note": "Its own record lists a doubt.", "PBEsol": 0.426, "r²SCAN+rVV10": 0.313, "RPBE": 0.399}, {"member": "2 Ni layers", "note": "Its own record lists a doubt.", "PBEsol": 0.101, "r²SCAN+rVV10": 0.127, "RPBE": 0.139}], "agreement": {"margin": 0.02, "all methods": {"on_each_member's_sign": {"agree": 2, "disagree": 0}, "on_each_pair's_order": {"agree": 1, "disagree": 0}}, "r²SCAN+rVV10 against PBEsol": {"on_each_member's_sign": {"agree": 2, "disagree": 0}, "on_each_pair's_order": {"agree": 1, "disagree": 0}, "mean_difference": -0.0435, "mean_absolute_difference_as_percent_of_the_mean_size": 26.4, "mean_absolute_difference_in_changes_between_members_as_percent_of_their_mean_size": 42.8}, "RPBE against PBEsol": {"on_each_member's_sign": {"agree": 2, "disagree": 0}, "on_each_pair's_order": {"agree": 1, "disagree": 0}, "mean_difference": 0.0055, "mean_absolute_difference_as_percent_of_the_mean_size": 12.3, "mean_absolute_difference_in_changes_between_members_as_percent_of_their_mean_size": 20.0}}}]}